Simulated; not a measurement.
{"formula": "Cs2KScF6", "space_group": "Fm-3m", "property": "elastic stiffness", "method": {"name": "r²SCAN, from the stresses under strains of about 1% with the atoms relaxed, at 0 K", "program": "dft", "known_error": "In our tests of r²SCAN on semiconductors and insulators without moments, the bulk modulus was typically 6% from the measured one (167 crystals), and the shear modulus 4%, mostly too high (57)."}, "notes": ["The constants are the independent ones, in Voigt's notation.", "The first three moduli are a polycrystal's, as Hill's means of Reuss's and Voigt's bounds, and they give the sound speeds and the Debye temperature. The hydrostatic bulk modulus is a single crystal's, in the limit of zero pressure. The minimum conductivity is Cahill's estimate of what vibrations alone would carry in the same solid fully disordered, at high temperature, and isn't the crystal's.", "An elastically stable crystal can still have unstable vibrations.", "The remaining notes are on the crystal's structure and ground state.", "The gap of a halide in r²SCAN is typically 25 to 35% too narrow, by our tests."], "values": {"bulk_modulus_GPa": 38.0, "shear_modulus_GPa": 19.0, "young_modulus_GPa": 48.9, "poisson_ratio": 0.29, "elastically_stable": true, "elastic_constants_GPa": {"C11": 76.6, "C12": 18.6, "C44": 14.3}, "density_g_per_cm3": 3.99, "hydrostatic_bulk_modulus_GPa": 38.0, "bulk_modulus_bounds_GPa": [38.0, 38.0], "shear_modulus_bounds_GPa": [17.9, 20.2], "universal_anisotropy_index": 0.65, "bulk_over_shear_modulus": 2.0, "young_moduli_along_x_y_z_GPa": [69.3, 69.3, 69.3], "linear_compressibilities_along_x_y_z_per_TPa": [8.79, 8.79, 8.79], "longitudinal_sound_speed_km_per_s": 3.98, "transverse_sound_speed_km_per_s": 2.18, "mean_sound_speed_km_per_s": 2.43, "debye_temperature_K": 270, "minimum_lattice_thermal_conductivity_W_per_m_K": 0.65}, "structure": {"cell": {"a": 9.176}, "sites": [["Cs", "8c", 0.25, 0.25, 0.25], ["K", "4a", 0, 0, 0], ["Sc", "4b", 0.5, 0.5, 0.5], ["F", "24e", 0.2797, 0, 0]], "relaxed_in": "r²SCAN", "starting_structure": "a calculated one from the Materials Project"}, "ground_state": {"method": "r²SCAN", "program": "dft", "energy_above_hull_meV_per_atom": 0, "magnetic_order": "none"}, "run_times": {"this_property": ["r²SCAN relaxation in a fixed cell for the elastic constants, 2 runs (10 atoms, 5×5×5 k-mesh, 3 steps): 6 to 9 s each on 16 vCPUs (Intel Xeon)."]}}